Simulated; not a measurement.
{"formula": "InTi5S8", "space_group": "C2/m", "property": "plasma frequency and Fermi velocity", "method": {"name": "r²SCAN", "program": "The DFT code and BoltzTraP2 26.3.1", "known_error": "In our tests on 28 metals, its plasma frequencies missed the measured ones by 13% in the median and were mostly too high, most of all in the magnets Fe and FeSn, at 1.7 and 2.6 times the measured."}, "notes": ["BoltzTraP2 interpolated the bands from 842 irreducible k-points. The sums over the Fermi surface are at 300 K, without spin–orbit coupling. The plasma frequency is Drude's, unscreened. All electrons are taken to have one mean free path λ, which isn't calculated. Correlations that make electrons heavier are left out.", "These are the figures of the magnetic order that is given, and can change much with that order.", "The remaining notes are on the crystal's structure and ground state.", "Without a U, r²SCAN can turn an insulating sulfide or selenide with moments into a metal, as r²SCAN did GaV₄S₈ in our tests, though most such metals had no gap in HSE06 either.", "r²SCAN can give a metal moments that are too large, or that the real one lacks, and can choose the wrong order."], "values": {"plasma_frequency_eV": 1.49, "rms_fermi_velocity_1e5_m_per_s": 2.07, "resistivity_times_mean_free_path_1e-16_ohm_m2": 48.4, "lowest_plasma_frequency_eV": 0.89, "highest_plasma_frequency_eV": 1.97, "resistivity_times_mean_free_path_along_best_axis_1e-16_ohm_m2": 29.6, "resistivity_times_mean_free_path_along_worst_axis_1e-16_ohm_m2": 121}, "structure": {"cell": {"a": 17.775, "b": 3.433, "c": 8.907, "beta": 104.56}, "sites": [["In", "2a", 0, 0, 0], ["Ti", "2d", 0, 0.5, 0.5], ["Ti", "4i", 0.1627, 0, 0.4909], ["Ti", "4i", 0.2071, 0, 0.8507], ["S", "4i", 0.076, 0, 0.6636], ["S", "4i", 0.2585, 0, 0.3322], ["S", "4i", 0.3382, 0, 0.0037], ["S", "4i", 0.4125, 0, 0.6729]], "relaxed_in": "r²SCAN", "starting_structure": "a calculated one from the Materials Project"}, "ground_state": {"method": "r²SCAN", "program": "dft", "energy_above_hull_meV_per_atom": 21, "magnetic_order": "antiferromagnetic"}, "notes_on_the_results": {"notes": ["The plasma frequency is 1.97 eV along b, 1.40 at 12° from [101] and 0.89 at 26° from [10−1], with a root mean square of 1.49. On their own k-mesh, these sums have 0.37 states per eV and atom at the Fermi level.", "The resistivity times λ is 29.6 × 10⁻¹⁶ Ω m² along b, 50.3 at 13° from [101] and 121 at 24° from [10−1], with a harmonic mean of 48.4."]}, "run_times": {"this_property": ["r²SCAN single point with band energies, 8 runs (28 atoms, 225 k-points, spin-polarised): from 61 s (bands at 56 k-points) to 2.6 min (bands at 320 k-points) on 16 vCPUs (AMD EPYC), summing to 17 min.", "BoltzTraP2, band interpolation and Boltzmann transport, 4 runs (28 atoms, 26 bands): from 4 s (56 irreducible k-points) to 10 s (842 irreducible k-points) on 4 vCPUs (AMD EPYC), summing to 22 s.", "Together these used 4.6 vCPU-hours."]}}